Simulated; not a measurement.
{"formula": "Fe2SnSb2", "space_group": "C2/c", "property": "magnetic ordering temperature, exchange couplings and magnons", "method": {"name": "r²SCAN linear response, with a classical Monte Carlo", "program": "The DFT code and UppASD 6.0.2"}, "notes": ["These values belong to the calculated collinear order, which may well not be the real one, and another order would have others.", "The spins are turned slightly, with all the electrons free to relax, and the energy is mapped on E = −Σ J e·e over pairs of unit vectors, so a positive J favours parallel spins.", "The response is on a k-mesh of 480 points, with 112 empty bands and a smearing of 0.1 eV.", "The model leaves out anisotropy, which can hold a collinear order against a small gain.", "The Curie–Weiss temperature is much rougher than an ordering temperature, and can have the wrong sign where couplings compete.", "A coupling's neighbours are the number of such pairs that an atom of its first site has, on average.", "The values leave out spin–orbit coupling.", "The remaining notes are on the crystal's structure and ground state.", "r²SCAN puts the magnetic metals Cr, Fe and Co too low in energy beside many of their compounds, so one that has been made can seem unstable, most of all where that element is among its competing phases.", "r²SCAN can give a metal moments that are too large, or that the real one lacks, and can choose the wrong order."], "caution": "Some of these results are doubtful; see the notes after them.", "structure": {"cell": {"a": 11.45, "b": 6.902, "c": 6.56, "beta": 125.78}, "sites": [["Fe", "8f", 0.0794, 0.2431, 0.4798], ["Sn", "4e", 0, 0.5947, 0.25], ["Sb", "8f", 0.1742, 0.0828, 0.236]], "relaxed_in": "r²SCAN", "starting_structure": "a calculated one from the Alexandria database"}, "values": {"neel_temperature_K": null, "mean_field_temperature_K": null, "curie_weiss_temperature_K": 329, "model_keeps_the_order": false, "magnon_bandwidth_meV": null, "mean_spins_with_what_they_induce_μB": {"Fe": 2.22}, "chief_couplings": [{"pair": "Fe–Fe", "distance_Å": 2.45, "neighbours": 1, "spins": "parallel", "J_meV": 141.7}, {"pair": "Fe–Fe", "distance_Å": 3.76, "neighbours": 1, "spins": "opposed", "J_meV": 14.9}, {"pair": "Fe–Fe", "distance_Å": 3.9, "neighbours": 1, "spins": "opposed", "J_meV": 1.1}, {"pair": "Fe–Fe", "distance_Å": 4.06, "neighbours": 1, "spins": "opposed", "J_meV": 11.1}, {"pair": "Fe–Fe", "distance_Å": 4.65, "neighbours": 2, "spins": "opposed", "J_meV": -30.7}, {"pair": "Fe–Fe", "distance_Å": 4.69, "neighbours": 2, "spins": "opposed", "J_meV": -15.0}, {"pair": "Fe–Fe", "distance_Å": 4.84, "neighbours": 2, "spins": "parallel", "J_meV": 10.6}, {"pair": "Fe–Fe", "distance_Å": 4.84, "neighbours": 1, "spins": "parallel", "J_meV": -9.7}, {"pair": "Fe–Fe", "distance_Å": 4.84, "neighbours": 2, "spins": "opposed", "J_meV": -6.2}, {"pair": "Fe–Fe", "distance_Å": 5.54, "neighbours": 1, "spins": "opposed", "J_meV": 7.5}]}, "ground_state": {"method": "r²SCAN", "program": "dft", "energy_above_hull_meV_per_atom": 175, "magnetic_order": "antiferromagnetic"}, "notes_on_the_results": {"notes": ["In this calculation it is a metal.", "All of one atom's couplings add up to: Fe +221 meV. In such a sum each counts as positive where it favours this order. The model fades them out between 7 and 14 Å, and each sum is of the faded ones, though the chief couplings are given whole. In the model, parallel spins lie 68 meV per spin above this order, with the structure held.", "Cooled in UppASD, the model ends in a spiral or canted state, 3.8 meV per spin below this order. That gain is 3.3% of the cooled state's energy. In that state the Fe–Fe pairs at 4.69 Å that are opposed in this order have a mean cosine of −0.62, and the Fe–Fe pairs at 4.84 Å that are parallel in this order have a mean cosine of +0.31.", "In a classical Monte Carlo (UppASD) the cooled state orders at 333 K, against 880 K in mean field. Since that state isn't the collinear order that was calculated, neither of its temperatures is given as a value. Couplings from small turns may not hold so far from the calculated order, so they suggest only that turning some spins would lower it."]}, "run_times": {"this_property": ["r²SCAN single point (10 atoms, 4×4×4 k-mesh, spin-polarised, light settings): 22 s on 4 vCPUs (Intel Xeon).", "r²SCAN single point with exchange couplings (10 atoms, 480 k-points, spin-polarised): 77 min on 16 vCPUs (Intel Xeon).", "UppASD, classical Heisenberg Monte Carlo temperature scan with the model's ground state (4 spins and 424 couplings per cell, supercells of some thousands of spins): 87 s on 16 vCPUs (AMD EPYC).", "Together these used 21 vCPU-hours."]}}